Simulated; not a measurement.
{"formula": "Y2MnCoSi2C", "space_group": "Cm", "property": "surface energy and work function", "of": {"face": "(1 0 0)", "terminations": ["half a plane of Y, with C at 0.51 Å, Y at 1.06 Å and Si at 1.82 Å beneath it as cut", "half a plane of Y, with Si at 0.67 Å beneath it as cut"]}, "method": {"name": "r²SCAN on a slab", "program": "dft", "known_error": "In our r²SCAN tests on four faces of Fe and Ni, work functions were 0.25 to 1.0 eV too low, and Fe's mean surface energy matched measurement; other magnets' are untested."}, "notes": ["The surface stress is rough: in our test on one face of a metal, it went from 0.8 to 1.9 N/m with the mesh and the thickness.", "The moments are sizes, for each element's outermost atoms, however deep those lie. Each is within a sphere whose radius is about 0.4 of its atom's shortest bond, so a change in that bond at the face changes the value by that alone.", "The cut leaves half of one plane on each side, and a face that ends in a whole plane can have very different values.", "The slab's two sides differ, so its energy and stress are their means, and any pair of numbers is in the order of the terminations.", "The slab is bare and stoichiometric. A learned potential (PET-OMat) chose its cut and starting positions, from which r²SCAN relaxed it, with its middle held. A reconstruction may have been missed, and no other thickness was tried.", "The remaining notes are on the crystal's structure and ground state.", "r²SCAN puts the magnetic metals Cr, Fe and Co too low in energy beside many of their compounds, so one that has been made can seem unstable, most of all where that element is among its competing phases.", "r²SCAN can give a metal moments that are too large, or that the real one lacks, and can choose the wrong order."], "caution": "Some of these results are doubtful; see the notes after them.", "structure": {"cell": {"a": 10.651, "b": 3.894, "c": 6.822, "beta": 129.11}, "sites": [["Y", "2a", 0, 0, 0], ["Y", "2a", 0.1281, 0, 0.5897], ["Mn", "2a", 0.3651, 0, 0.2028], ["Co", "2a", 0.7659, 0, 0.3865], ["Si", "2a", 0.4076, 0, 0.5892], ["Si", "2a", 0.7091, 0, -0.0087], ["C", "2a", 0.5658, 0, 0.2949]], "relaxed_in": "r²SCAN", "starting_structure": "a calculated one from the Open Quantum Materials Database", "slab": {"atoms": 42, "thickness_A": 12.4, "surface_cell": {"a": 3.89, "b": 13.64, "gamma": 90.0}}}, "values": {"mean_surface_energy_J_per_m2": 1.97, "work_function_eV": [3.08, 3.49], "mean_tensile_surface_stress_averaged_over_directions_N_per_m": 0.9, "outer_atoms_move_out_from_slab_middle_A": [{"Y": -0.08}, {"Y": -0.1}], "moment_within_spheres_of_topmost_atoms_μB": [{"Mn": {"least": 0.46, "greatest": 2.46}, "Co": {"least": 0.19, "greatest": 0.55}}, {"Mn": {"least": 1.36, "greatest": 1.95}, "Co": {"least": 0.5, "greatest": 1.66}}], "their_moment_within_spheres_in_the_crystal_μB": [{"Mn": 1.94, "Co": 0.58}, {"Mn": 1.94, "Co": 0.58}]}, "ground_state": {"method": "r²SCAN", "program": "dft", "energy_above_hull_meV_per_atom": 5, "magnetic_order": "antiferromagnetic"}, "notes_on_the_results": {"notes": ["The slab was started in the crystal's magnetic order, and no other was tried, but the spins of some Co atoms near a face turned over.", "The cut breaks 16.9 Y–Si (2.98 to 3.05 Å), 13.2 Y–Co (3.06 to 3.23 Å), 9.4 Y–Mn (3.05 to 3.25 Å), 5.6 Y–Y (3.33 to 3.65 Å), 3.8 Co–C (1.80 Å), 3.8 Si–Si (2.59 Å) and 3.8 Y–C (2.57 Å) bonds per nm², for the two new faces together.", "Another cut of this face gives 1.95 J/m², as the mean of its two sides."]}, "run_times": {"this_property": ["The learned potential PET-OMat, first guess at the structure, which DFT may not use (14 atoms): 14 s on 4 vCPUs (Intel Xeon).", "The learned potential PET-OMat, screening and relaxations of candidate slabs, 3 runs (at most 96 atoms): from 30 s (1 face) to 5.6 min (14 faces) on 16 vCPUs (AMD EPYC), summing to 7.9 min.", "r²SCAN relaxation in a fixed cell, 5 runs (spin-polarised, cell with vacuum): from 85 s (14 atoms, 100 k-points, 6 steps) to 7.9 min (42 atoms, 30 k-points, 7 steps) on 16 vCPUs (Intel Xeon), summing to 17 min.", "r²SCAN single point, 8 runs (spin-polarised): from 79 s (14 atoms, 196 k-points, cell with vacuum) to 6.7 min (42 atoms, 56 k-points, cell with vacuum) on 16 vCPUs (Intel Xeon), summing to 26 min.", "Together these used 14 vCPU-hours.", "These runs were for 5 cuts of its faces together."]}}